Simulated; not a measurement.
{"property": "migration barrier of a dopant or an impurity", "host": "GaAs", "host_structure": "zinc-blende", "guest": "Hf", "defect": "interstitial Hf", "charge": 1, "unpaired_electrons": 3, "choice_of_charge": "A rough first look in r²SCAN tried the charges +2, +1 and 0. This one was taken as the lowest of those over part of the gap. It needn't be the stable one at a given Fermi level.", "definition": "The highest point of the lowest path that was found on which the guest can travel without end in at least one direction, counted from the defect's lowest form (a form is a relaxed local minimum), at a fixed charge and spin. As for diffusion in equilibrium, the path needn't pass through that form, though a guest that starts there has to get out of it first. The guest may take a host atom's site while that atom stays beside it (within 3.3 Å for the lowest form, unless the path has a lower one, and about 4.7 Å on the way, or 0.3 Å more in the larger cell). It leaves out the energy to form the defect, and any trapping at others.", "method": "Plane-wave PAW DFT in our DFT code, on the host's r²SCAN lattice, with the supercell fixed and all atoms free. Forms were relaxed from many starts and joined by climbing-image elastic bands, in r²SCAN at 420 eV, in 64 sites with 2×2×2 k-points. The search then went on from its low forms and hops in 216 sites with one mean-value k-point. In all it took 171 relaxations and 90 bands in r²SCAN. r²SCAN's barrier is from single points on the deciding structures, at 520 eV with 2×2×2 k-points. HSE06's adds to each of those the change from r²SCAN to HSE06 in the 64-site cell, where both relaxed the forms and the bands. HSE06 had no search of its own. The number of unpaired electrons was held, and a path on which it changes could be lower. A charged cell has a uniform background, and no correction, which would nearly cancel in a barrier. There is no zero-point, thermal, spin–orbit or added dispersion term.", "known_errors": "Against measured barriers of interstitials, r²SCAN missed 13 in covalent semiconductors, mostly silicon, by 0.11 eV on average (at worst 0.75 too low); 5 of H, Li and He in TiO₂, SnO₂ and In₂O₃ by 0.42 eV on average (at worst 1.15 too low); and 10 loosely measured ones, most in nitrides, by 0.43 eV on average (at worst 1.15 too low). HSE06 did about as well. None was of a halogen or in HfO₂, ZrO₂ or Al₂O₃, and a measured barrier can include trapping or be along a harder direction. The search can miss a lower form or path. A second one, with other random starts and twice the effort, moved 3 of 97 barriers by over 0.1 eV. VASP, on the same structures, came within 0.02 eV of 18 r²SCAN barriers of closed-shell defects in hosts with a gap, on average, and 0.11 at worst.", "doubts": ["Some of these results are doubtful; see the notes after them."], "migration_barrier_eV": {"r2SCAN": 1.72, "HSE06": 1.88}, "r2SCAN_barrier_is_for_travel": "in all three dimensions", "directions": {"about": "These are r²SCAN's as relaxed, and those by extent count from form A. Directions and planes are in the conventional cell, and stand for their equivalents, which together may span more dimensions than one path does. All but the lowest had a lighter search, and so are upper bounds.", "r2SCAN_barriers_by_extent_of_travel_eV": {"in all three dimensions": 1.73}}, "path": {"about": "Structures and energies here are r²SCAN's as relaxed, before the final single points, and energies count from form A. A letter stands for all of a form's copies by symmetry, and a hop may be taken either way. Up to five of the lowest forms are listed, with those on the path. Other atoms than those named may lie well off their sites.", "forms": {"A": {"r2SCAN_energy_eV": 0.0, "is": "Hf between the sites. Nearest to the guest are 4 Ga at 2.66 to 2.67 Å and 6 As at 2.88 to 2.89 Å."}, "B": {"r2SCAN_energy_eV": 0.64, "is": "Hf between the sites. Nearest to the guest are 1 As at 2.63 Å, 4 Ga at 2.74 to 2.87 Å and 5 As at 2.83 to 3.04 Å."}, "C": {"r2SCAN_energy_eV": 0.78, "is": "Hf between the sites. Nearest to the guest are 4 As at 2.61 to 2.72 Å, 3 Ga at 2.73 to 2.75 Å and 3 Ga at 3.21 to 3.22 Å."}, "D": {"r2SCAN_energy_eV": 0.85, "is": "Hf between the sites. Nearest to the guest are 4 As at 2.55 to 2.66 Å, 1 Ga at 2.67 Å and 4 Ga at 2.89 to 3.05 Å."}, "E": {"r2SCAN_energy_eV": 0.95, "is": "Hf between the sites. Nearest to the guest are 4 As at 2.56 to 2.59 Å and 6 Ga at 2.95 to 2.99 Å."}}, "hops": [{"hop": 1, "between": ["A", "C"], "largest_moves": "Hf by 2.1 Å", "r2SCAN_energies_along_it_eV": [0.0, 0.2, 1.08, 1.73, 1.41, 0.97, 0.8], "is_the_highest": true, "its_moments_or_occupations_change_on_the_way": true}], "a_sequence_of_hops_that_repeats": [1, 1], "at_the_highest_saddle": "Nearest to the guest are 3 As at 2.55 to 2.62 Å and 3 Ga at 2.64 to 2.76 Å."}, "other_spins_with_energies_over_this_lowest_form": [{"unpaired_electrons": 1, "lowest_form_eV": {"r2SCAN": 0.15}, "top_of_its_path_eV": {"r2SCAN": 0.88}}], "r2SCAN_as_relaxed_by_sites_in_the_supercell_eV": {"64": 1.78, "216": 1.73, "64, for the larger cell's form and saddle": 1.78}, "structures": {"about": "The cells are the host's r²SCAN ones. The atoms are those within 4.5 Å of the guest, in Å from it, as r²SCAN relaxed them. The saddle needn't lie beside the lowest form.", "space_group": "F-43m (216)", "conventional_cell_ang": [[5.667, 0.0, 0.0], [0.0, 5.667, 0.0], [0.0, 0.0, 5.667]], "supercell_ang": [[0.0, 0.0, 17.001], [17.001, 0.0, 0.0], [0.0, 17.001, 0.0]], "lowest_form": ["Hf 0.00 0.00 0.00", "Ga 1.54 -1.53 1.54", "Ga 1.53 1.54 -1.54", "Ga -1.54 -1.53 -1.54", "Ga -1.54 1.55 1.54", "As 0.00 -2.88 -0.01", "As 2.89 0.01 -0.01", "As -0.01 0.01 2.89", "As 0.00 0.00 -2.89", "As -2.89 0.01 0.00", "As 0.00 2.89 0.00"], "highest_saddle": ["Hf 0.00 0.00 0.00", "As -2.36 0.68 -0.68", "As 0.88 -2.39 -0.61", "As 0.88 0.61 2.39", "Ga -0.76 -0.84 -2.39", "Ga -0.76 2.39 0.84", "Ga 2.44 -0.91 0.91", "Ga 2.07 1.97 -1.97", "As -2.05 -2.18 2.18", "As 0.77 0.64 -3.58", "As 0.77 3.58 -0.64", "As 3.62 0.61 -0.61", "Ga -3.59 -0.82 0.82", "Ga -0.66 -3.67 0.81", "Ga -0.66 -0.81 3.67"]}, "notes_on_the_results": {"doubts": ["The search reached its limit of time before it had tried every likely hop, so a lower path is likelier than usual.", "If the spin changes on the way, to 1 unpaired electrons, the barrier in r²SCAN could be as low as 0.88 eV. The crossing between the spins wasn't calculated."]}, "warnings_in_any_run_including_those_set_aside": {"cutoff_below_recommended": "The cutoff of 420 eV is below the recommended 500 eV.", "changed_orbitals": "An atom's p, d or f electrons moved to other orbitals or atoms between two SCF runs.", "changed_spin": "The magnetic moment of an atom or the cell changed by 0.1 Bohr magnetons between two SCF runs.", "lost_moment": "At image 5: An atom or the cell lost its initial magnetic moment.", "neb_electronic_states": "The barrier may be based on energies from two different electronic states.", "neb_end_point": "The last end point is at least 0.087 eV higher than another geometry on the same side of the energy maximum, so the barrier from this end point is underestimated.", "barrier_in_doubt": "The path is highest at an end point, so it has no barrier, to the accuracy of force_tolerance."}, "run_times": ["a first look at one charge, with several r²SCAN relaxations side by side, in our DFT code (65 atoms): 3,221 s on 16 vCPUs (AMD EPYC).", "a stretch of the search, which is many r²SCAN relaxations and elastic bands, in our DFT code, 19 runs (65 to 217 atoms): 2,523 to 11,327 s each on 32 vCPUs (AMD EPYC, Intel Xeon).", "r²SCAN single point, in our DFT code, 6 runs (65 atoms): 54 to 219 s each on 16 vCPUs (AMD EPYC).", "r²SCAN single point, at the higher cutoff and on the finer mesh, in our DFT code, 5 runs (217 atoms): 703 to 1,044 s each on 32 vCPUs (AMD EPYC, Intel Xeon).", "relaxations in r²SCAN and then in HSE06, in our DFT code, 3 runs (65 atoms): 887 to 1,806 s each on 16 vCPUs (AMD EPYC).", "elastic bands in r²SCAN and then in HSE06, with their ends' relaxations, in our DFT code, 3 runs (65 atoms): 1,943 to 6,556 s each on 32 vCPUs (AMD EPYC, Intel Xeon).", "HSE06 single point, in our DFT code, 2 runs (65 atoms): 712 to 748 s each on 16 vCPUs (AMD EPYC)."]}